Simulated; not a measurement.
{"fragment": "H2O", "formula": "H2O", "covered_by": "hfac*, 2 in the cell, or 1.3 a nm²", "abbreviations": {"hfac": "hexafluoroacetylacetonate, C5HO2F6"}, "face": "Rh(111)", "about": "Part of a network of reactions for the thermal atomic layer deposition of Rh on itself. The slab was cut from the crystal at rev-vdW-DF2's lattice (a = 3.811 Å), and is 6.6 Å thick, with its lowest 50% of atoms held. In rev-vdW-DF2's tests of this slab with Cl, CO and an adatom, a finer k-mesh than the energies' moved an energy of adsorption by up to 0.01 eV (0.6%), a wider cell (where the site was the same) by 0.04 eV (2.1%), and more held layers by 0.06 eV (3.0%), where the percentages are of those energies' mean size. The clean slab has no moment in rev-vdW-DF2, but r²SCAN+rVV10 has a magnetic state that is 3 meV an atom lower, which isn't used.", "method": "Plane-wave PAW DFT in our DFT code. rev-vdW-DF2 made the structures and vibrations, from starts that learned potentials proposed, and r²SCAN+rVV10, optB88-vdW and RPBE are single points on those structures. optB88-vdW is close kin to rev-vdW-DF2, so their agreement shows little. RPBE has no dispersion, so it binds large fragments too weakly, to the slab and to each other. A star marks what is adsorbed. Energies are electronic, with no zero-point energy unless they say so. PET-MAD ran with D3 dispersion. The slab is Rh100, with its lowest 50 atoms held, in a cell of 1.57 nm² by 25 Å, with a dipole correction. Its k-mesh is 2×2 shifted for structures and 3×3 for energies, which are extrapolated from a Gaussian smearing of 0.2 eV. Each energy had a search for lower electronic states. rev-vdW-DF2's also tested for a magnet, and the other methods have spin only where it found one. In a bond or a structure the slab's atoms are marked (s) and the layer's (l), and z is from the slab's highest atom under the layer alone. Atoms count as bonded within 1.22 times the sum of their covalent radii plus 0.1 Å, and hollows of different stacking aren't told apart. Wavenumbers are with the slab held still, so by the reduced mass the stretch of a bond to one of its atoms is too low, by up to about half where that atom is much the lighter. The layer is held still too, so the stretch of a heavy atom's bond to one of its light atoms can be several times too low. The layer's copies are spectators, and whatever the equation names is added to them. Every structure has that same count, which stay whole on the slab but are arranged anew, and its energy is taken against the layer alone, as its own search arranged it, which needn't be the lowest way. What is added can squeeze the spectators into the rest of a small cell, which can cost more than on a wide face at this coverage. Only a metal atom that is added, bare or in a complex, may bond to spectators, and not if one of its ligands is their like. Any other bond to one counts as another species, and so as another step. Whether such a layer would form, or last at a process's temperature, isn't tested here.", "the_layer_alone_in_rev-vdW-DF2": {"copies_by_their_bonds": {"C to 1 Rh (×3); O to 1 Rh; O to 2 Rh": 2}}, "known_errors": ["Against 9 binding energies of H, O and small molecules on Ru, Rh and Ir, derived from measurements, the mean absolute error was 0.33 eV (29% of the mean size) in rev-vdW-DF2, 0.49 (43%) in r²SCAN+rVV10, 0.33 (29%) in optB88-vdW and 0.29 (25%) in RPBE. In rev-vdW-DF2, all of them were too strong. RPBE's error is mostly that of NH₃ and two alkanes, which it binds too weakly or not at all. In rev-vdW-DF2, 7 differences between them of over 0.2 eV (0.61 on average) were 25% off, and 100% had the right sign. So rev-vdW-DF2 missed our pass mark (0.2 eV and 25%, with differences under 50% off and 85% right in sign). Trends between faces are barely tested. No measured case had a halogen, a precursor or a large ligand, or was on Mo or a compound.", "That check is of clean faces. Among spectators only two values were checked, water's binding among O on Ru and CO's barrier to burning among O on Rh (with 0.44 of a layer, against the measured 0.5), and the mean absolute error was 0.18 eV (20% of the mean size) in rev-vdW-DF2, 0.33 (37%) in r²SCAN+rVV10, 0.18 (21%) in optB88-vdW and 0.27 (30%) in RPBE. These are too few for a pass.", "A lower arrangement may exist. A fragment that is no step's reactant has seldom had such a start.", "Of 161 random states and tops on covered faces, a search twice as long from another seed found one lower by over 0.1 eV for 29 (18%), by 1.12 eV at most, and only a higher one for 25. It found one for 1 of the 2 that had none.", "In 14 random cases with no spin in the narrower cells, VASP's r²SCAN+rVV10 gave the saddles' heights over their two ends within 0.008 eV of this program's on average (1.0% of their mean size), and 0.04 eV at worst."], "search": "The learned potential PET-MAD relaxed 69 starts, and then 32 changes to the lowest. Another learned potential relaxed the lowest again. DFT relaxed 4 of the proposed structures.", "reaction": "H2O(g) → H2O*", "its_energy_eV": {"covered": {"rev-vdW-DF2": -1.05, "r²SCAN+rVV10": -1.23, "optB88-vdW": -1.09, "RPBE": -0.5, "range": "0.73 eV, 75% of their mean size (0.18 eV without RPBE)", "signs": "agree"}, "clean": {"rev-vdW-DF2": -0.5, "r²SCAN+rVV10": -0.64, "optB88-vdW": -0.51, "RPBE": -0.08}}, "rise_from_the_clean_face_eV": {"rev-vdW-DF2": -0.55, "r²SCAN+rVV10": -0.58, "optB88-vdW": -0.57, "RPBE": -0.42, "range": "0.16 eV, 30% of their mean size (0.03 eV without RPBE)", "signs": "agree"}, "in_rev-vdW-DF2": {"bonded": "O to 1 Rh", "bonded_on_the_clean_face": "O to 1 Rh", "bonds_to_the_slab_Å": {"O1–Rh(s)": [2.17]}, "own_bonds_Å": {"O1–H2": 0.99, "O1–H3": 0.98}, "bader_charge_e": 0.13, "bader_charges_e": {"O1": -1.1, "H2": 0.62, "H3": 0.61}, "work_function_eV": {"the_layer_alone": 5.93, "with_it": 5.75}, "wavenumbers_cm-1": "135 160 305 462 696 838 1522 3284 3510", "to_the_nearest_spectators_Å": ["H2–O(l) 1.83", "H3–O(l) 2.06"], "structure_Å": "O1 0.00 0.00 1.99; H2 0.96 -0.11 2.23; H3 -0.31 0.89 2.28; Rh(s) -0.06 -0.15 -0.18; O(l) 2.69 -0.56 1.83; O(l) -1.58 2.44 1.80"}, "notes": ["Some of the clean face's values are from a cell of another width."], "run_times": ["a search for a fragment's layers with the learned potential PET-MAD (184 atoms): 4,902 s on 16 vCPUs (AMD EPYC).", "anneals by molecular dynamics, and relaxations with a learned potential, and not DFT (128 atoms): 99 s on one shared H100.", "relaxations with a learned potential, and not DFT, 2 runs (128 to 131 atoms): 2 s each on one shared H100.", "rev-vdW-DF2 relaxation of a slab in our DFT code, 9 runs (128 to 131 atoms): 210 to 428 s each on 16 vCPUs (AMD EPYC).", "rev-vdW-DF2 single point on a slab in our DFT code, with a search for lower electronic states, 4 runs (128 to 131 atoms): 104 to 2,424 s each on 16 vCPUs (AMD EPYC, Intel Xeon).", "a search for a fragment's poses with the learned potential PET-MAD (103 atoms): 349 s on 16 vCPUs (Intel Xeon).", "a search for a fragment's poses among spectators with the learned potential PET-MAD (131 atoms): 468 s on 16 vCPUs (AMD EPYC).", "r²SCAN+rVV10 single point on a slab in our DFT code, with a search for lower electronic states, 2 runs (128 to 131 atoms): 762 to 1,048 s each on 16 vCPUs (Intel Xeon).", "optB88-vdW single point on a slab in our DFT code, with a search for lower electronic states, 2 runs (128 to 131 atoms): 319 to 548 s each on 16 vCPUs (Intel Xeon).", "RPBE single point on a slab in our DFT code, with a search for lower electronic states, 2 runs (128 to 131 atoms): 91 to 243 s each on 16 vCPUs (AMD EPYC, Intel Xeon).", "rev-vdW-DF2 force constants of an adsorbate by finite differences in our DFT code (131 atoms): 3,249 s on 16 vCPUs (Intel Xeon)."]}